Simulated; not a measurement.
{"title": "H₂O(g) + CH₃* → OH* + CH₄(g), at a surface Ga atom on GaN(11-20)", "sort": "exchange with a surface group", "process": "epitaxy on GaN from the vapour, or its doping, pretreatment or contamination", "equation": "H₂O(g) + CH₃* → OH* + CH₄(g)", "surface": "GaN(11-20): the unreconstructed a-plane. It is clean but for the reacting site. The site is two bonded surface atoms (Ga and N), of which the first bears CH₃ and the second H. The step takes place at the first of those two atoms. In the equation, * marks a group on the surface.", "molecules": ["water"], "series": [{"series": "exchange with a surface group, as the reaction changes (crystal: GaN; face: (11-20); cover of the other sites: none; other atom's group: H; at a surface Ga atom)", "what_changes": "the reaction", "here": "H₂O(g) + CH₃* → OH* + CH₄(g)"}, {"series": "exchange with a surface group, as the face changes (reaction: H₂O(g) + CH₃* → OH* + CH₄(g); crystal: GaN; cover of the other sites: none; other atom's group: H; at a surface Ga atom)", "what_changes": "the face", "here": "(11-20)"}, {"series": "exchange with a surface group, as the crystal changes (reaction: H₂O(g) + CH₃* → OH* + CH₄(g); face: (11-20); cover of the other sites: none; other atom's group: H)", "what_changes": "the crystal", "here": "GaN, at a surface Ga atom"}], "method": {"slab": "The slab has 5 atomic layers, and was built at the bulk's r²SCAN+rVV10 lattice constants. Its lowest layer is held, as is the underside's ending of H. The top's reconstruction and cover were chosen, and weren't tested against others. For this record DFT relaxed all but the 32 held atoms of the slab's 101 (Ga₄₀CH₂₀N₄₀), in a periodic cell of 11.01 by 10.35 Å at 90° (1.14 nm²) that is 22.5 Å high. Any DFT that went into making the slab beforehand, as for its lattice constants, was done in our DFT code, another plane-wave PAW code.", "dft": "Plane-wave PAW DFT in VASP 6.6.1, with a cutoff of 500 eV, a 2×2 mesh of k-points shifted from Γ by 0.5 and 0.5 of a step, Gaussian smearing of 0.02 eV and a dipole correction. Each gas is one molecule in a box, at the same cutoff. The PAW datasets are VASP's C_GW_new, Ga_d, H_GW, N_GW_new and O_GW_new, whose projectors are applied in real space on slabs. Structures were converged on r²SCAN+rVV10's own forces, to 0.03 eV/Å unless a doubt says otherwise, by our optimiser, in which a learned potential only chooses the next point. Each energy is then a single point from a fresh start, with its total moment held at a whole number. Where a closed shell on a slab had orbitals that polarise easily, or a narrow gap, a start with opposed moments was tried too, and a triplet if that won, if the gap was narrow or, in r²SCAN+rVV10, if one atom had filled and empty levels close together. A molecule with a small gap was tried at other total moments. Other methods began from r²SCAN+rVV10's moments, and on a slab kept an open shell's total. The lowest state is given, and that search can miss a lower one. The values in HSE06-D3(BJ), rev-vdW-DF2 and RPBE are such single points on r²SCAN+rVV10's structures, and not those methods' own minima or saddles. RPBE has no dispersion term, so can put a state that dispersion binds, as it does a large adsorbed molecule, far too high. Short launches in RPBE start each run, seed its spins, and print the charges of r²SCAN+rVV10's orbitals, which they then hold still. Their energies and forces, of which VASP can warn, aren't used.", "search": "Paths were searched with the potential PET-MAD (PET-MAD-S 1.6, learned from r²SCAN without spin), with D3(BJ) added. From 1 choice of reacting atoms it relaxed 112 poses with the bonds half made, tried to climb from 16 of them to saddles, and drove the bonds from 10 other starts, and found 18 paths, repeats included. 3 of the lowest paths were then tried in DFT. The record gives one that runs downhill from the gas if there is one, and otherwise the lowest, preferring those without side reactions. Each saddle has a negative curvature in DFT, and was followed down on both sides. A lower path, or another reaction altogether, may exist. Any barrier between the gas and the path's start wasn't searched for in DFT.", "zero_point_terms": "They are harmonic, from the vibrations of 12 atoms at and around the reacting bonds, with all the others held. Each is for r²SCAN+rVV10's own states, and needn't suit a method whose value is between others. DFT's are from central differences of 0.03 Å, which soften the turning of an X–H, so that a free H₂'s or HF's reads up to about 200i cm⁻¹. "}, "known_errors": ["This sort of step hasn't been checked against measurements. Where 17 of our saddles' energies from the gas were set against experiments, mostly for small molecules on silicon and metals, r²SCAN+rVV10 was off by 0.38 eV on average (70% of their mean size), and too low in 16. On the same structures the error was 0.30 eV (55%) in rev-vdW-DF2, 0.28 eV (51%) in RPBE. These checks, and any counts of repeated searches, are from calculations in our DFT code, another code. On our DFT code's structures for 81 cases, VASP's barriers and energies differed from that code's by a mean 0.016 eV in r²SCAN+rVV10 (1.4% of their mean size), by 0.009 eV or less in HSE06-D3(BJ) and RPBE (under 1%), and by 0.031 eV in rev-vdW-DF2 (3%). In the 38 quickest of 64 cases that were repeated whole, r²SCAN+rVV10's values differed by a median 0.013 eV (1%). But three of those searches ended with another path or site, and had values up to fourfold, or 1.5 eV, apart.", "In 94 random steps of this kind, a second search with two to four times the tries found a path more than 0.1 eV lower, or one with no barrier, in 6, where barriers averaged 1.0 eV. Six slower ones hadn't ended, and neither search can find a mechanism that wasn't among its routes.", "In our DFT code, a finer k-mesh moved barriers and reaction energies by under 0.01 eV on average (under 1%), and by 0.17 eV at most.", "Energies are electronic ones, extrapolated to no smearing, with no zero-point, thermal or entropy terms and no spin–orbit coupling. They hold for this slab and coverage, and the slab's size wasn't varied for this case."], "doubts": ["Some of these results are doubtful; see the notes after them."], "reacting_bonds": {"site_and_mechanism": "the molecule's H atom bonds to the surface group's C atom, and the rest of the molecule stays on the surface", "bonds_to_form": ["H103–C98"], "bonds_to_break": ["O102–H103", "Ga10–C98"], "pairs_that_the_search_drew_together": ["O102–Ga10"]}, "outcome": "One saddle was found on the path. After that the atoms had to be dragged into the product's bonding, and fell out of it when they were let go, so the path's end is no minimum. The path's largest rise is from the path's start to the products apart.", "values": [{"quantity": "barrier, for a part of the step", "definition": "The energy of the saddle less that of the path's start.", "eV": {"r²SCAN+rVV10": 1.33, "HSE06-D3(BJ)": 1.39, "rev-vdW-DF2": 1.29, "RPBE": 1.35}, "agreement": "The slab's 3 methods with dispersion span 0.10 eV, or 8% of r²SCAN+rVV10's value.", "zero_point_term_to_add_eV": {"r²SCAN+rVV10": -0.13}}, {"quantity": "saddle's energy from the gas, for a part of the step", "definition": "The energy of the saddle less that of the reactants apart. It's negative where the saddle lies below the gas's level.", "eV": {"r²SCAN+rVV10": -0.33, "HSE06-D3(BJ)": -0.13, "rev-vdW-DF2": -0.16, "RPBE": 0.48}, "agreement": "The slab's 3 methods with dispersion agree on the sign, and span 0.20 eV, or 61% of r²SCAN+rVV10's value. RPBE, without dispersion, has the opposite sign to r²SCAN+rVV10.", "zero_point_term_to_add_eV": {"r²SCAN+rVV10": -0.02}}, {"quantity": "largest rise", "definition": "Each method's own largest rise from one state to a later one, between the reactants and the products, among the states that it calculated. In r²SCAN+rVV10 it's from the path's start to the products apart.", "eV": {"r²SCAN+rVV10": 1.46, "HSE06-D3(BJ)": 1.47, "rev-vdW-DF2": 1.29, "RPBE": 1.35}, "agreement": "The slab's 3 methods with dispersion span 0.18 eV, or 12% of r²SCAN+rVV10's value.", "zero_point_term_to_add_eV": {"r²SCAN+rVV10": -0.08}}, {"quantity": "adsorption energy", "definition": "The energy of the path's start less that of the reactants apart. It's negative where the gas binds, before it reacts. Only places near the reacting sites were searched.", "eV": {"r²SCAN+rVV10": -1.66, "HSE06-D3(BJ)": -1.52, "rev-vdW-DF2": -1.45, "RPBE": -0.86}, "agreement": "The slab's 3 methods with dispersion agree on the sign, and span 0.21 eV, or 13% of r²SCAN+rVV10's value. RPBE, without dispersion, has the same sign as r²SCAN+rVV10.", "zero_point_term_to_add_eV": {"r²SCAN+rVV10": 0.12}}, {"quantity": "reaction energy", "definition": "The energy of the products apart less that of the reactants apart. It's negative where the step releases energy. The surface after was relaxed from this path's end, and may not be in its lowest form.", "eV": {"r²SCAN+rVV10": -0.2, "HSE06-D3(BJ)": -0.05, "rev-vdW-DF2": -0.17, "RPBE": -0.2}, "agreement": "The slab's 3 methods with dispersion agree on the sign, and span 0.15 eV, or 75% of r²SCAN+rVV10's value. RPBE, without dispersion, has the same sign as r²SCAN+rVV10.", "zero_point_term_to_add_eV": {"r²SCAN+rVV10": 0.03}}, {"quantity": "reaction energy to the lowest product found", "definition": "The same equation's energy, to the lowest product of a separate search over sites and conformers, which a learned potential proposed and DFT relaxed. No path to that product was calculated. This case's series take this value. In it Ga5 is bonded to O102, N4, N7 and N19; Ga10 is bonded to N12, N24 and N7; O102 is bonded to H104 and Ga5.", "eV": {"r²SCAN+rVV10": -0.97, "HSE06-D3(BJ)": -0.88, "rev-vdW-DF2": -0.9, "RPBE": -0.9}, "agreement": "The slab's 3 methods with dispersion agree on the sign, and span 0.09 eV, or 9% of r²SCAN+rVV10's value. RPBE, without dispersion, has the same sign as r²SCAN+rVV10."}], "notes": ["Where two minima follow each other on the path, the saddle between them wasn't located. They can differ in conformation or in bonding.", "No rate is given, since the barrier or the vibrations that were calculated don't support one.", "HSE06-D3(BJ)'s exact exchange is on VASP's coarser grid (PRECFOCK = Fast). "], "states": {"about": "All of these are r²SCAN+rVV10's, unless a key names another method. An atom's number is its place in the cell, and a bonded neighbour is any atom within about 1.3 times the sum of the covalent radii, which at a saddle can be a mere contact. Energies count from the surface before the step, with any arriving gas far away. An imaginary wavenumber is from DFT's curvature along a direction that the optimiser's model gave, so its size is roughly a lower limit. Stiff vibrations are the harmonic ones above 1300 cm⁻¹, of the atoms around the reacting bonds alone. A slab's gap and edges are those of the whole thin slab at its k-points, surface states and underside included, so they aren't the material's own. Those points omit Γ, so they can overstate even the slab's gap, and serve only to compare states. Where a molecule has no bound empty level, its LUMO is a state of its box. The dipole is the whole cell's, and is positive where its positive end is on top. Bader's charges are from VASP's smooth valence density, in basins that critic2 found, and in tests lay up to 0.23 e from those of our DFT code (about 6% of Si's, and 10% of H's). ", "in_order": [{"state": "the surface before the step", "is": "a minimum", "lengths_Å": {"Ga10–C98": 1.96}, "stiff_vibrations_per_cm": [1434, 1459, 3016, 3105, 3133, 3439], "bonded_neighbours_Å": {"Ga10": "N12 1.89, N24 2.02, N7 2.07, C98 1.96", "C98": "H101 1.09, H99 1.09, H100 1.10, Ga10 1.96"}, "bader_charges_e": {"Ga10": 1.51, "C98": -0.41}, "gap_eV": {"r²SCAN+rVV10": 2.61, "HSE06-D3(BJ)": 3.47}, "band_edges_from_the_vacuum_eV": {"r²SCAN+rVV10": {"highest_filled": -5.65, "lowest_empty": -3.04}, "HSE06-D3(BJ)": {"highest_filled": -6.12, "lowest_empty": -2.65}}, "dipole_e_Å": 0.11}, {"state": "the arriving gas", "is": "a molecule of H₂O", "lengths_Å": {"O102–H103": 0.96}, "stiff_vibrations_per_cm": [1631, 3777, 3881], "bonded_neighbours_Å": {"O102": "H104 0.96, H103 0.96", "H103": "O102 0.96"}, "bader_charges_e": {"O102": -1.24, "H103": 0.61}, "homo_lumo_gap_eV": {"r²SCAN+rVV10": 7.2, "HSE06-D3(BJ)": 7.96}}, {"state": "the path's start", "is": "a minimum", "energy_eV": -1.66, "lengths_Å": {"H103–C98": 2.64, "O102–H103": 0.99, "Ga10–C98": 1.97, "O102–Ga10": 3.28}, "bonded_neighbours_Å": {"Ga10": "N12 1.92, N24 1.99, N7 2.04, C98 1.97", "C98": "H101 1.09, H100 1.09, H99 1.09, Ga10 1.97", "O102": "H103 0.99, H104 1.02, Ga14 2.00", "H103": "O102 0.99"}, "bader_charges_e": {"Ga10": 1.5, "C98": -0.32, "O102": -1.32, "H103": 0.67, "sum over the atoms from the gas": 0.01}, "gap_eV": {"r²SCAN+rVV10": 2.91, "HSE06-D3(BJ)": 3.77}, "dipole_e_Å": 0.15, "other_bonds_since_the_reactants": "Ga14–O102 formed"}, {"state": "the saddle", "is": "a saddle", "energy_eV": -0.33, "lengths_Å": {"H103–C98": 1.32, "O102–H103": 1.39, "Ga10–C98": 2.14, "O102–Ga10": 3.18}, "angles_deg": {"O102–H103–C98": 161, "Ga10–C98–H103": 75}, "imaginary_wavenumber_per_cm": 1053, "bonded_neighbours_Å": {"Ga10": "N12 1.86, N24 1.94, N7 2.01, C98 2.14", "C98": "H99 1.09, H101 1.10, H100 1.11, H103 1.32, Ga10 2.14", "O102": "H104 0.98, Ga14 1.91", "H103": "C98 1.32"}, "bader_charges_e": {"Ga10": 1.6, "C98": -0.5, "O102": -1.27, "H103": 0.41}, "gap_eV": {"r²SCAN+rVV10": 2.64, "HSE06-D3(BJ)": 3.47}, "dipole_e_Å": 0.25, "other_bonds_since_the_reactants": "Ga14–O102 formed"}, {"state": "intermediate 1", "is": "a minimum", "energy_eV": -0.64, "lengths_Å": {"H103–C98": 1.11, "O102–H103": 2.12, "Ga10–C98": 2.48, "O102–Ga10": 3.64}, "other_bonds_since_the_reactants": "Ga14–O102 formed"}, {"state": "the path's end", "is": "no minimum, but the point to which the atoms were dragged", "energy_eV": -0.37, "lengths_Å": {"H103–C98": 1.09, "O102–H103": 2.71, "Ga10–C98": 4.05, "O102–Ga10": 3.73}, "other_bonds_since_the_reactants": "Ga14–O102 formed"}, {"state": "the surface after the step", "is": "a minimum", "lengths_Å": {"O102–Ga10": 3.73}, "stiff_vibrations_per_cm": [3448, 3737], "bonded_neighbours_Å": {"Ga10": "N12 1.82, N24 1.87, N7 1.94", "O102": "H104 0.97, Ga14 1.82"}, "bader_charges_e": {"Ga10": 1.53, "O102": -1.28}, "gap_eV": {"r²SCAN+rVV10": 2.28, "HSE06-D3(BJ)": 3.12}, "band_edges_from_the_vacuum_eV": {"r²SCAN+rVV10": {"highest_filled": -5.87, "lowest_empty": -3.6}, "HSE06-D3(BJ)": {"highest_filled": -6.34, "lowest_empty": -3.22}}, "dipole_e_Å": -0.12, "other_bonds_since_the_reactants": "Ga14–O102 formed"}, {"state": "the leaving gas", "is": "a molecule of CH₄", "lengths_Å": {"H103–C98": 1.09}, "bonded_neighbours_Å": {"C98": "H100 1.09, H99 1.09, H101 1.09, H103 1.09", "H103": "C98 1.09"}, "bader_charges_e": {"C98": 0.16, "H103": 0.0}, "homo_lumo_gap_eV": {"r²SCAN+rVV10": 9.69, "HSE06-D3(BJ)": 10.15}}]}, "structures": {"about": "Positions in Å of the reacting groups and the atoms that hold them, with the vacuum along +z. The slab is periodic in its plane, so two bonded atoms may be printed a cell apart. The minima and saddles are r²SCAN+rVV10's.", "the path's start": "N7 4.58 4.54 13.63; Ga10 6.49 5.21 13.83; N12 6.49 7.13 13.69; Ga14 10.15 7.87 13.62; N24 7.30 4.56 12.12; C98 7.10 4.54 15.58; H99 7.12 5.36 16.31; H100 6.43 3.76 15.94; H101 8.10 4.11 15.53; O102 8.97 7.03 14.99; H103 9.15 6.06 14.89; H104 8.00 7.16 14.68", "the saddle": "N7 4.67 4.56 13.67; Ga10 6.52 5.35 13.69; N12 6.40 7.21 13.66; Ga14 10.07 7.79 13.72; N24 7.32 4.56 12.11; C98 7.55 4.77 15.48; H99 6.89 5.05 16.31; H100 7.25 3.77 15.09; H101 8.55 4.54 15.87; O102 8.88 7.04 15.01; H103 8.19 5.82 15.03; H104 8.06 7.56 14.92", "the surface after the step": "N7 4.60 4.52 13.65; Ga10 6.34 5.36 13.45; N12 6.40 7.16 13.68; Ga14 10.09 7.83 13.82; N24 7.31 4.54 12.08; O102 9.12 7.13 15.19; H104 8.19 7.36 15.08"}, "notes_on_the_results": {"doubts": ["This path's product lies 0.8 eV above the lowest that was found in r²SCAN+rVV10, so the rise to it is this path's alone, and the step's may be far lower.", "In its lowest product the fragment is on a neighbouring Ga atom, and the group's own site is bare, so the reaction energy includes any difference between those sites."]}, "run_times": ["relaxations with the learned potential PET-MAD and D3(BJ) (101 atoms): 38 s on 8 vCPUs (AMD EPYC).", "search for the step's paths with the learned potential PET-MAD and D3(BJ), 2 runs (104 atoms): 2,288 to 3,367 s each on 16 vCPUs (AMD EPYC).", "r²SCAN+rVV10 relaxation in VASP, with the learned potential PET-MAD choosing the steps, 12 runs (99 to 104 atoms): 501 to 1,327 s each on 32 vCPUs (AMD EPYC, Intel Xeon).", "r²SCAN+rVV10 single point in VASP, after a rough start in RPBE, 16 runs (99 to 104 atoms): 341 to 889 s each on 32 vCPUs (AMD EPYC, Intel Xeon).", "r²SCAN+rVV10 relaxation of a molecule in VASP, with the learned potential PET-MAD choosing the steps, 2 runs (3 to 5 atoms): 98 to 133 s each on 8 vCPUs (AMD EPYC, Intel Xeon).", "r²SCAN+rVV10 single point of a molecule in VASP, after a rough start in RPBE, 2 runs (3 to 5 atoms): 101 to 155 s each on 8 vCPUs (AMD EPYC).", "r²SCAN+rVV10 search for saddles and their ends in VASP, with the learned potential PET-MAD choosing the steps (104 atoms): 16,150 s on 32 vCPUs (AMD EPYC).", "rev-vdW-DF2 single point of a molecule in VASP, after a rough start in RPBE, 2 runs (3 to 5 atoms): 42 s each on 8 vCPUs (AMD EPYC).", "RPBE single point of a molecule in VASP, after a rough start in RPBE, 2 runs (3 to 5 atoms): 23 to 24 s each on 8 vCPUs (AMD EPYC).", "HSE06-D3(BJ) single point of a molecule in VASP, after a rough start in RPBE, 2 runs (3 to 5 atoms): 30 to 37 s each on 8 vCPUs (AMD EPYC).", "rev-vdW-DF2 single point in VASP, after a rough start in RPBE, 5 runs (99 to 104 atoms): 224 to 409 s each on 32 vCPUs (AMD EPYC, Intel Xeon).", "RPBE single point in VASP, after a rough start in RPBE, 5 runs (99 to 104 atoms): 279 to 432 s each on 32 vCPUs (AMD EPYC, Intel Xeon).", "HSE06-D3(BJ) single point in VASP, after a rough start in RPBE, 5 runs (99 to 104 atoms): 2,611 to 15,791 s each on 32 vCPUs (AMD EPYC, Intel Xeon).", "r²SCAN+rVV10 force constants by finite differences in VASP, 4 runs (99 to 104 atoms): 5,847 to 15,753 s each on 32 vCPUs (AMD EPYC).", "r²SCAN+rVV10 force constants by finite differences in VASP, 2 runs (3 to 5 atoms): 594 to 698 s each on 8 vCPUs (AMD EPYC).", "search for the lowest product with the learned potential PET-MAD and D3(BJ), 2 runs (104 atoms): 256 to 287 s each on 16 vCPUs (AMD EPYC)."]}